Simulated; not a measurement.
{"material": "amorphous Al₀.₅Ga₀.₅O₁.₀₉N₀.₂₇ on 4H-SiC", "family": "amorphous insulators on GaN and silicon carbide", "design": {"channel": "4H-SiC", "host": "Al", "guest": "Ga", "share": 0.5, "nitrogen": 0.2}, "what": "one cell of amorphous Al₀.₅Ga₀.₅O₁.₀₉N₀.₂₇", "formula": "Al27Ga27N14O60", "method": "Quenched from the melt with the learned potential PET-MAD, which also gave the vibrations, and relaxed with its cell in r²SCAN (our DFT code). The gap with vibrations is from one snapshot, so its difference from the gap at rest is noisy. A gap is at Γ. It passes over one filled level for every 20 anions, and up to as many empty ones that are spread over fewer than ten atoms. The optical permittivity is from r²SCAN in VASP.", "check_against_measurements": {"summary": "Barriers for holes were compared with 18 photoemission values from three groups, mostly of simple oxides on GaN. A change of insulator within one group's values was 0.63 eV off, against 1.03 eV for predicting no change, but among the metal oxides alone it was hardly better than predicting no change. Barriers for electrons failed the same check (1.6 eV off, no better than no change), and oxynitrides, the interface's own dipole and the other properties are unchecked.", "properties": {"barrier for holes": {"bar": "missed, with an error in a change of 0.63 eV, where 0.5 was allowed and predicting no change gives 1.03", "least_change_taken_as_resolved": "0.65 eV"}}, "failed": {"barrier for electrons": "an error in a change of 1.63 eV, against a bar of 0.50 and 1.60 for predicting no change"}}, "known_limit": "Against 12 measured cases on GaN and SiC, ten of this method's conduction edges were within about 0.8 eV, as often high as low. MgO's was about 3 eV too low, and that of an oxide of Al and Ti 1.5 eV too high. So a change in the barrier for electrons between insulators was no better than predicting none.", "caveats": ["By our own rule, a cell is partly crystallised if its cations' strongest Bragg peak is over half a perfect crystal's. Glassy ones have 0.15 to 0.4 of it, and some lie between.", "The hybrid's gaps of these glasses can miss those of real films by about 2 eV either way. Silica's is 9.9 eV against a measured 8.9 (Afanas'ev and Stesmans, 2000), and MgO's barriers on GaN are 2.3 eV for holes and 0.1 for electrons, against a measured 1.2 and 2.8 (Supardan and colleagues, 2019)."], "quench_ps": 14.7, "partly_crystallised": false, "density_g_cm3": 3.636, "optical_permittivity_zz": 3.132, "gap_ev": {"r2scan": 2.878, "hse06": 3.908, "dielectric_dependent_pbe0": 5.272, "dielectric_dependent_pbe0_with_vibrations": 4.995}, "cations": {"Al": {"anions_around": 4.222, "median_bond_angstrom": 1.813}, "Ga": {"anions_around": 4.111, "median_bond_angstrom": 1.899}}, "largest_force_left_ev_angstrom": 0.057, "structure_from_learned_potential": {"lattice_angstrom": [[11.998, 0.0, 0.0], [0.0, 11.998, 0.0], [0.0, 0.0, 11.998]], "sites_fractional": [["Al", 0.7768, 0.3836, 0.4174], ["Ga", 0.8496, 0.5474, 0.5975], ["Ga", 0.8744, 0.9636, 0.0285], ["O", 0.9511, 0.7561, 0.7567], ["O", 0.4763, 0.4718, 0.9805], ["O", 0.1023, 0.4391, 0.2256], ["Al", 0.5256, 0.3424, 0.484], ["O", 0.3828, 0.6337, 0.8154], ["N", 0.2018, 0.5607, 0.4253], ["O", 0.1153, 0.7074, 0.1582], ["Ga", 0.5918, 0.5862, 0.4377], ["Ga", 0.5651, 0.8692, 0.3283], ["O", 0.667, 0.7701, 0.0832], ["N", 0.3028, 0.7248, 0.601], ["Ga", 0.2386, 0.3655, 0.8808], ["Ga", 0.2232, 0.4217, 0.1177], ["Al", 0.91, 0.6562, 0.8571], ["O", 0.8135, 0.5224, 0.4431], ["Ga", 0.4364, 0.0887, 0.4348], ["O", 0.1592, 0.6036, 0.7689], ["Ga", 0.5622, 0.4619, 0.1098], ["Ga", 0.0601, 0.578, 0.4904], ["O", 0.6334, 0.3081, 0.8079], ["Al", 0.3917, 0.3793, 0.6586], ["O", 0.0612, 0.1842, 0.3236], ["O", 0.5121, 0.7734, 0.2219], ["O", 0.2877, 0.6792, 0.2716], ["O", 0.1267, 0.3628, 0.7841], ["Ga", 0.8866, 0.1836, 0.3601], ["O", 0.5451, 0.7269, 0.9254], ["O", 0.0038, 0.6919, 0.9697], ["Al", 0.8401, 0.6715, 0.3996], ["O", 0.6987, 0.6705, 0.3393], ["Ga", 0.6806, 0.3793, 0.6804], ["O", 0.9268, 0.3372, 0.3895], ["Ga", 0.0223, 0.8156, 0.398], ["O", 0.1217, 0.0928, 0.1123], ["N", 0.3705, 0.3456, 0.8016], ["O", 0.3774, 0.3397, 0.505], ["O", 0.4322, 0.6005, 0.4121], ["O", 0.2835, 0.0926, 0.3868], ["Al", 0.0611, 0.9937, 0.6184], ["Ga", 0.1717, 0.8011, 0.64], ["O", 0.5405, 0.3269, 0.1788], ["O", 0.8669, 0.8295, 0.3728], ["Ga", 0.2245, 0.9185, 0.8857], ["Al", 0.0612, 0.3379, 0.3315], ["Al", 0.409, 0.9995, 0.1764], ["N", 0.927, 0.9747, 0.6883], ["Al", 0.3722, 0.5824, 0.9584], ["Al", 0.2393, 0.1435, 0.0521], ["Ga", 0.8934, 0.8219, 0.6218], ["O", 0.7616, 0.113, 0.81], ["O", 0.5346, 0.3906, 0.6244], ["Ga", 0.2532, 0.9418, 0.345], ["Ga", 0.2593, 0.7683, 0.1357], ["O", 0.2334, 0.2905, 0.0256], ["O", 0.8134, 0.1069, 0.4666], ["Al", 0.6288, 0.7817, 0.5979], ["O", 0.3697, 0.138, 0.1329], ["O", 0.371, 0.8677, 0.8693], ["Al", 0.3049, 0.682, 0.4393], ["Al", 0.4593, 0.7657, 0.8103], ["O", 0.8497, 0.6964, 0.5463], ["O", 0.7712, 0.4903, 0.709], ["O", 0.6782, 0.558, 0.0726], ["Al", 0.497, 0.2086, 0.1035], ["Al", 0.26, 0.43, 0.4835], ["O", 0.2943, 0.4847, 0.6232], ["Al", 0.0622, 0.4812, 0.7375], ["Al", 0.676, 0.6702, 0.9717], ["N", 0.0003, 0.5072, 0.6048], ["O", 0.7736, 0.6761, 0.875], ["O", 0.1693, 0.3227, 0.4356], ["O", 0.6921, 0.9277, 0.2536], ["Ga", 0.4374, 0.0024, 0.9216], ["O", 0.7415, 0.8645, 0.6441], ["Ga", 0.1254, 0.6012, 0.2759], ["O", 0.3801, 0.698, 0.0573], ["Al", 0.8396, 0.9244, 0.2666], ["Al", 0.5078, 0.7891, 0.0655], ["N", 0.5532, 0.1972, 0.4298], ["Ga", 0.6411, 0.6684, 0.1991], ["Ga", 0.7783, 0.0187, 0.6949], ["O", 0.4667, 0.9912, 0.3138], ["O", 0.5505, 0.8308, 0.473], ["Al", 0.6339, 0.1619, 0.8524], ["O", 0.7441, 0.0268, 0.0183], ["Al", 0.3933, 0.5739, 0.2671], ["Al", 0.0407, 0.8037, 0.0586], ["O", 0.6248, 0.6399, 0.572], ["Al", 0.6901, 0.1628, 0.5127], ["N", 0.0007, 0.6572, 0.3662], ["Al", 0.9949, 0.8914, 0.7979], ["O", 0.8904, 0.0656, 0.2595], ["O", 0.2846, 0.0537, 0.9427], ["O", 0.4202, 0.0015, 0.5616], ["O", 0.1158, 0.1039, 0.5509], ["Al", 0.4147, 0.8474, 0.5538], ["O", 0.6483, 0.0689, 0.6148], ["O", 0.7542, 0.2787, 0.3109], ["Ga", 0.109, 0.5875, 0.924], ["O", 0.3209, 0.8358, 0.4299], ["O", 0.3344, 0.4539, 0.2129], ["O", 0.9818, 0.9136, 0.9381], ["O", 0.5454, 0.2268, 0.971], ["N", 0.4959, 0.9446, 0.0622], ["Ga", 0.5251, 0.9956, 0.6839], ["O", 0.1004, 0.9339, 0.3264], ["O", 0.612, 0.4339, 0.4076], ["N", 0.0538, 0.8479, 0.5474], ["Al", 0.2893, 0.609, 0.7021], ["O", 0.7275, 0.3057, 0.5459], ["O", 0.5295, 0.5603, 0.2198], ["Al", 0.1625, 0.1699, 0.4356], ["O", 0.9793, 0.526, 0.8515], ["Ga", 0.6402, 0.9879, 0.1174], ["O", 0.2931, 0.9119, 0.1971], ["N", 0.1429, 0.9119, 0.7505], ["Ga", 0.0366, 0.0282, 0.213], ["O", 0.18, 0.8368, 0.0097], ["N", 0.519, 0.0705, 0.8151], ["Ga", 0.6151, 0.2327, 0.2859], ["Ga", 0.4991, 0.3463, 0.8795], ["N", 0.5092, 0.8331, 0.683], ["O", 0.5903, 0.1239, 0.1787], ["N", 0.944, 0.8938, 0.1499], ["N", 0.2324, 0.5109, 0.9814]]}, "structure_after_r2scan": {"lattice_angstrom": [[12.041, -0.112, 0.032], [-0.112, 11.68, 0.101], [0.032, 0.101, 12.234]], "sites_fractional": [["Al", 0.7775, 0.3823, 0.4176], ["Ga", 0.8514, 0.5461, 0.5954], ["Ga", 0.8768, 0.9684, 0.029], ["O", 0.9461, 0.754, 0.7576], ["O", 0.4752, 0.4731, 0.9812], ["O", 0.1078, 0.4396, 0.2257], ["Al", 0.5219, 0.3394, 0.4845], ["O", 0.3826, 0.6328, 0.8168], ["N", 0.2022, 0.558, 0.4297], ["O", 0.1115, 0.704, 0.154], ["Ga", 0.5894, 0.5879, 0.4333], ["Ga", 0.5644, 0.869, 0.3298], ["O", 0.6645, 0.7788, 0.083], ["N", 0.303, 0.7251, 0.6022], ["Ga", 0.2409, 0.3666, 0.8808], ["Ga", 0.2218, 0.4256, 0.1129], ["Al", 0.9062, 0.6514, 0.8583], ["O", 0.8144, 0.5224, 0.4438], ["Ga", 0.4348, 0.086, 0.4355], ["O", 0.1583, 0.6117, 0.7623], ["Ga", 0.5524, 0.4662, 0.1132], ["Ga", 0.0603, 0.5745, 0.4902], ["O", 0.6352, 0.3106, 0.8078], ["Al", 0.3927, 0.3721, 0.6613], ["O", 0.0676, 0.1791, 0.3213], ["O", 0.5106, 0.7751, 0.2217], ["O", 0.2808, 0.6802, 0.2704], ["O", 0.1313, 0.3628, 0.7839], ["Ga", 0.8814, 0.1824, 0.3562], ["O", 0.5427, 0.7292, 0.9285], ["O", 0.002, 0.6907, 0.9664], ["Al", 0.8414, 0.6735, 0.3997], ["O", 0.7001, 0.6738, 0.3378], ["Ga", 0.6801, 0.3771, 0.6771], ["O", 0.9295, 0.3355, 0.385], ["Ga", 0.0241, 0.8167, 0.4045], ["O", 0.1222, 0.0923, 0.1106], ["N", 0.3734, 0.3448, 0.8044], ["O", 0.3747, 0.3333, 0.5101], ["O", 0.43, 0.6032, 0.4086], ["O", 0.2853, 0.0916, 0.3855], ["Al", 0.0648, 0.9929, 0.6219], ["Ga", 0.1679, 0.7922, 0.6475], ["O", 0.5403, 0.3264, 0.1804], ["O", 0.871, 0.8319, 0.372], ["Ga", 0.224, 0.9204, 0.8833], ["Al", 0.0651, 0.3352, 0.3297], ["Al", 0.4121, 0.0003, 0.1773], ["N", 0.9284, 0.9769, 0.6884], ["Al", 0.3716, 0.584, 0.9589], ["Al", 0.2416, 0.143, 0.0523], ["Ga", 0.8938, 0.8223, 0.6231], ["O", 0.7616, 0.1075, 0.8127], ["O", 0.5348, 0.3806, 0.6233], ["Ga", 0.2555, 0.9385, 0.341], ["Ga", 0.255, 0.7686, 0.1325], ["O", 0.2334, 0.2923, 0.0239], ["O", 0.8084, 0.1009, 0.4612], ["Al", 0.6267, 0.7823, 0.5964], ["O", 0.371, 0.1401, 0.1313], ["O", 0.3698, 0.8686, 0.8675], ["Al", 0.3039, 0.6804, 0.4445], ["Al", 0.4604, 0.7679, 0.8119], ["O", 0.8515, 0.6978, 0.5437], ["O", 0.7685, 0.494, 0.7061], ["O", 0.6733, 0.562, 0.0774], ["Al", 0.5016, 0.2079, 0.103], ["Al", 0.2588, 0.4267, 0.4905], ["O", 0.2968, 0.4805, 0.6265], ["Al", 0.0613, 0.4794, 0.7358], ["Al", 0.6732, 0.6752, 0.9758], ["N", 0.9996, 0.5027, 0.6052], ["O", 0.7723, 0.6739, 0.8829], ["O", 0.1697, 0.3211, 0.4342], ["O", 0.6931, 0.9254, 0.2535], ["Ga", 0.4366, 0.0061, 0.9223], ["O", 0.7419, 0.8624, 0.6443], ["Ga", 0.1265, 0.6039, 0.2777], ["O", 0.3782, 0.6981, 0.0595], ["Al", 0.8406, 0.9224, 0.2629], ["Al", 0.5049, 0.7911, 0.0664], ["N", 0.5542, 0.1945, 0.4301], ["Ga", 0.6424, 0.6721, 0.1999], ["Ga", 0.7792, 0.0174, 0.6967], ["O", 0.4646, 0.9906, 0.314], ["O", 0.5497, 0.8356, 0.4743], ["Al", 0.6367, 0.1617, 0.8537], ["O", 0.7474, 0.0333, 0.0225], ["Al", 0.3923, 0.5813, 0.2648], ["Al", 0.0387, 0.8029, 0.0569], ["O", 0.6212, 0.638, 0.5664], ["Al", 0.6898, 0.1599, 0.5114], ["N", 0.0031, 0.656, 0.368], ["Al", 0.9923, 0.8921, 0.7997], ["O", 0.8915, 0.0677, 0.2557], ["O", 0.2855, 0.0571, 0.9422], ["O", 0.4179, 0.0036, 0.5651], ["O", 0.1213, 0.1043, 0.5517], ["Al", 0.4129, 0.847, 0.5562], ["O", 0.6496, 0.0709, 0.6189], ["O", 0.7524, 0.2801, 0.3116], ["Ga", 0.1085, 0.5907, 0.9176], ["O", 0.322, 0.8353, 0.4303], ["O", 0.3395, 0.4627, 0.1961], ["O", 0.9791, 0.9163, 0.9369], ["O", 0.5507, 0.2259, 0.9725], ["N", 0.4955, 0.9491, 0.0611], ["Ga", 0.5237, 0.9982, 0.6857], ["O", 0.1027, 0.9327, 0.3258], ["O", 0.6101, 0.4326, 0.4089], ["N", 0.0556, 0.8447, 0.5519], ["Al", 0.2932, 0.6069, 0.7037], ["O", 0.7321, 0.3045, 0.5456], ["O", 0.5306, 0.5608, 0.2272], ["Al", 0.165, 0.1658, 0.4334], ["O", 0.9802, 0.5224, 0.8484], ["Ga", 0.6426, 0.9849, 0.1171], ["O", 0.2932, 0.9125, 0.1953], ["N", 0.1412, 0.9096, 0.7523], ["Ga", 0.039, 0.0313, 0.216], ["O", 0.1786, 0.8374, 0.0072], ["N", 0.5183, 0.0737, 0.8141], ["Ga", 0.613, 0.2321, 0.287], ["Ga", 0.5019, 0.3467, 0.8805], ["N", 0.5092, 0.8318, 0.6827], ["O", 0.5901, 0.1213, 0.1812], ["N", 0.9429, 0.8927, 0.1475], ["N", 0.2298, 0.5138, 0.9753]]}, "run_times": ["r²SCAN and HSE06 on the channel's crystal in our DFT code (8 atoms): 8 s on 16 vCPUs (Intel Xeon).", "melt, quench and vibrations of the glass with PET-MAD, 6 runs (128 atoms): 2,276 to 3,330 s each on 4 vCPUs (AMD EPYC).", "r²SCAN relaxation of the glass in our DFT code, 6 runs (128 atoms): 139 to 602 s each on 16 vCPUs (AMD EPYC, Intel Xeon).", "levels of the glass in our DFT code, once with HSE06 and twice with dielectric-dependent PBE0, 6 runs (128 atoms): 248 to 465 s each on 16 vCPUs (AMD EPYC, Intel Xeon).", "melt and quench of the insulator on the channel with PET-MAD, 10 runs (297 atoms): 1,464 to 3,398 s each on 16 vCPUs (AMD EPYC).", "r²SCAN relaxation of the stack in our DFT code, 10 runs (393 atoms): 139 to 322 s each on 16 vCPUs (AMD EPYC, Intel Xeon)."]}